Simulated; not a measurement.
{"property": "binding energies and charge levels of a defect pair", "host": "bixbyite Y₂O₃", "formula": "Y2O3", "space_group": "Ia-3", "defect": "Ca on a site of Y next to a vacancy of Y", "symbol": "Ca_Y–v_Y", "method": "The defects' values and the gaps are calculated by DFT, and not measured. The main ones are the hybrid HSE06's, with PBE0's and r²SCAN's beside them where those were obtained. The program is the DFT code (and for some runs version 0.2.0), a plane-wave PAW code, at 420 eV, with one mean-value k-point in each supercell. In every functional the cell is held at r²SCAN's lattice, and the host's sites and the distances between them are r²SCAN's. At each charge r²SCAN relaxed many starts in the small cell (sites, bonds made or broken, spins and random moves), and the best of those in the main cell. HSE06 then relaxed the best few at the charges that might be stable, with further starts where a carrier might settle on one atom. PBE0, whose gap is wider, relaxed HSE06's lowest states again. Charged cells have Kumagai and Oba's correction (Phys. Rev. B 89, 195205), by our own code, with the static permittivity. Band edges are the perfect crystal's in the same functional, a hybrid's from a coarse mesh plus r²SCAN's change to a fine one, and they aren't shifted to the measured gap. As a check of the size, r²SCAN's lowest structures were relaxed again in the large cell. There is no spin–orbit coupling, dispersion term or vibrational energy. Each run's spin is collinear and fixed. Open shells with no net spin were tried only on dangling bonds in a covalent crystal, or where some moments had turned over by themselves. Holes on separate anions were mostly tried only with parallel spins, so their net spin is undecided.", "known_error": "Against 60 measured levels of pairs, most of them in Si and none a deep one in an oxide, this method's HSE06 missed by 0.09 eV on average and by at most 0.42, so close levels or spins may be in the wrong order, and 14 of the 60 came out metastable or at or beyond a band's edge. Against 18 measured binding energies HSE06 missed by 0.21 eV on average and by at most 0.74, nearly always binding too strongly. Other functionals' values weren't checked against measurements. Levels in wide-gap oxides and nitrides are probably less sure, since they move with the share of exact exchange. The large cell moved about 95% of r²SCAN's levels and bindings by 0.09 eV or less, though it tends to move a layered host's further. Searching 61 defects again, with three times the random moves, found a lower state in HSE06 for 5 of them, by 0.2 to 0.5 eV, and at 7 of 183 stable charges.", "definitions": "The two parts are nearest neighbours of their kinds of site, and an interstitial lies beside its partner or on an atom beside it. A binding energy is the separate parts' energy less the pair's, so it's positive where they attract. At a fixed charge the parts share it in the cheapest way that their counted states allow, which may leave a hole (h⁺) or an electron (e⁻) to the crystal. At a given Fermi level each has its own stable charge, and electrons come and go at that level. A neutral defect is the lowest of its neutral state and its charged ones with their carriers given to the crystal, at the band's edge or self-trapped. Each charge has the lowest sites, shape and spin that were found for it, so a level may join states on unlike sites. Levels are thermodynamic. Stable charges, structures and unlabelled values are HSE06's. A level at or just beyond an edge is of a localised state, and may lie inside the real gap, above all where HSE06's is too narrow. Another functional's values are for the same charges, from its own valence band, and may lie outside its own gap. They're left out where no such state was obtained in it, or its lowest isn't counted. A state isn't counted if a carrier has over 30% of its weight spread on the far half of the atoms, so shallow, hydrogen-like levels are missing, and such a donor or acceptor shows as charged across the gap. Nor is one in which the host breaks down at an extreme charge, by joining its anions with more holes than the parts bring or by further atoms leaving their sites, though most that have a milder charge's shape do count, as do most pairs with v_O at +2. Such states weren't searched in full. A state's energy is its cell's less the perfect cell's, with its electrons exchanged at the valence band's top and no reservoir for its atoms. Its nearest atoms are in Å from its middle. An atom's moment is the spin in its share of the cell, which can be a neighbour's dangling bond's. A small v is a vacancy.", "notes_with_values_in_HSE06_unless_they_name_another_method": ["Some of these results are doubtful; see the notes after them."], "band_gap_eV": {"HSE06": 5.66, "PBE0": 6.38, "r2SCAN": 4.68}, "binding_energies": {"at_fixed_charge": [{"reaction": "Ca_Y(0) + v_Y(+2) → Ca_Y–v_Y(+2)", "doubt": "Undecided, since in HSE06 it would move by -0.4 eV with the rearranged states that aren't counted.", "binding_eV": {"HSE06": 0.46, "PBE0": 0.46}}, {"reaction": "Ca_Y(-1) + v_Y(+2) → Ca_Y–v_Y(+1)", "binding_eV": {"HSE06": 0.73, "PBE0": 0.74, "r2SCAN": 0.73, "r2SCAN_in_the_large_cell": 0.72}}, {"reaction": "Ca_Y(-1) + v_Y(+1) → Ca_Y–v_Y(0)", "binding_eV": {"HSE06": 0.58, "PBE0": 0.58, "r2SCAN": 0.35, "r2SCAN_in_the_large_cell": 0.31}}, {"reaction": "Ca_Y(-1) + v_Y(0) → Ca_Y–v_Y(-1)", "binding_eV": {"HSE06": 0.35, "PBE0": 0.35, "r2SCAN": 0.33, "r2SCAN_in_the_large_cell": 0.34}}, {"reaction": "Ca_Y(-1) + v_Y(-2) → Ca_Y–v_Y(-3)", "binding_eV": {"HSE06": -0.27, "PBE0": -0.27, "r2SCAN": -0.32, "r2SCAN_in_the_large_cell": -0.31}}, {"reaction": "Ca_Y(-1) + v_Y(-3) → Ca_Y–v_Y(-4)", "binding_eV": {"HSE06": -0.94, "PBE0": -0.94, "r2SCAN": -0.93, "r2SCAN_in_the_large_cell": -0.9}}], "by_fermi_level_in_HSE06": [{"fermi_level": "the host's own trapped hole's", "reaction": "Ca_Y(+1) + v_Y(+2) + e⁻ → Ca_Y–v_Y(+2)", "doubt": "Undecided, since in HSE06 it would move by -1.3 eV with the rearranged states that aren't counted.", "binding_eV": {"HSE06": 0.21}}, {"fermi_level": "mid-gap", "reaction": "Ca_Y(-1) + v_Y(-3) → Ca_Y–v_Y(-4)", "binding_eV": {"HSE06": -0.94}}, {"fermi_level": "the conduction band's bottom", "reaction": "Ca_Y(-1) + v_Y(-3) → Ca_Y–v_Y(-4)", "binding_eV": {"HSE06": -0.94}}], "between_neutral_defects_in_HSE06": {"binding_eV": {"HSE06": 0.88}, "with_their_carriers_in_the_crystal": []}}, "stable_charges_in_HSE06": [2, 1, 0, -1, -3, -4], "charge_transition_levels": [{"transition": "(+2/+1)", "above_valence_band_eV": {"HSE06": 0.33, "PBE0": 0.71}, "below_conduction_band_in_HSE06_eV": 5.33}, {"transition": "(+1/0)", "above_valence_band_eV": {"HSE06": 0.83, "PBE0": 1.23, "r2SCAN": 0.29, "r2SCAN_in_the_large_cell": 0.36}, "below_conduction_band_in_HSE06_eV": 4.83}, {"transition": "(0/-1)", "above_valence_band_eV": {"HSE06": 1.13, "PBE0": 1.51, "r2SCAN": 0.32, "r2SCAN_in_the_large_cell": 0.29}, "below_conduction_band_in_HSE06_eV": 4.53}, {"transition": "(-1/-3)", "above_valence_band_eV": {"HSE06": 2.21, "PBE0": 2.59, "r2SCAN": 1.36, "r2SCAN_in_the_large_cell": 1.36}, "below_conduction_band_in_HSE06_eV": 3.45}, {"transition": "(-3/-4)", "above_valence_band_eV": {"HSE06": 2.24, "PBE0": 2.64, "r2SCAN": 1.49, "r2SCAN_in_the_large_cell": 1.47}, "below_conduction_band_in_HSE06_eV": 3.41}], "levels_of_metastable_charges_between": [{"transition": "(-1/-2)", "above_valence_band_eV": {"HSE06": 2.27, "r2SCAN": 1.4}, "below_conduction_band_in_HSE06_eV": 3.39}, {"transition": "(-2/-3)", "above_valence_band_eV": {"HSE06": 2.14, "r2SCAN": 1.33}, "below_conduction_band_in_HSE06_eV": 3.51}], "parts_alone": {"Ca_Y": {"stable_charges_in_HSE06": [1, 0, -1], "charge_transition_levels": [{"transition": "(+1/0)", "above_valence_band_eV": {"HSE06": 0.37, "PBE0": 0.75}, "below_conduction_band_in_HSE06_eV": 5.28}, {"transition": "(0/-1)", "above_valence_band_eV": {"HSE06": 0.6, "PBE0": 0.98}, "below_conduction_band_in_HSE06_eV": 5.06}]}, "v_Y": {"stable_charges_in_HSE06": [2, 1, 0, -3], "charge_transition_levels": [{"transition": "(+2/+1)", "above_valence_band_eV": {"HSE06": 0.68, "PBE0": 1.07, "r2SCAN": -0.08, "r2SCAN_in_the_large_cell": -0.05}, "below_conduction_band_in_HSE06_eV": 4.98}, {"transition": "(+1/0)", "above_valence_band_eV": {"HSE06": 0.9, "PBE0": 1.29, "r2SCAN": 0.3, "r2SCAN_in_the_large_cell": 0.31}, "below_conduction_band_in_HSE06_eV": 4.76}, {"transition": "(0/-3)", "above_valence_band_eV": {"HSE06": 1.79, "PBE0": 2.18, "r2SCAN": 0.98, "r2SCAN_in_the_large_cell": 0.98}, "below_conduction_band_in_HSE06_eV": 3.87}], "levels_of_metastable_charges_between": [{"transition": "(0/-1)", "above_valence_band_eV": {"HSE06": 2.05, "PBE0": 2.43, "r2SCAN": 1.22, "r2SCAN_in_the_large_cell": 1.22}, "below_conduction_band_in_HSE06_eV": 3.61}, {"transition": "(-1/-2)", "above_valence_band_eV": {"HSE06": 1.75, "PBE0": 2.13, "r2SCAN": 0.85, "r2SCAN_in_the_large_cell": 0.86}, "below_conduction_band_in_HSE06_eV": 3.91}, {"transition": "(-2/-3)", "above_valence_band_eV": {"HSE06": 1.57, "PBE0": 1.96, "r2SCAN": 0.88, "r2SCAN_in_the_large_cell": 0.87}, "below_conduction_band_in_HSE06_eV": 4.08}]}}, "states": [{"method": "HSE06", "charge": 2, "stable_for_fermi_levels_eV": [0.0, 0.33], "net_spin_μB": 4, "structure": "One Ca lies on a 6-fold site of Y, with 6 O at 2.26 to 2.65 Å. A 6-fold site of Y is empty, 4.10 Å from the Ca. Of the host's other atoms, these have drawn together: O–O from 3.12 to 1.31 Å. Of the host's other atoms, these have drawn apart: Y–O from 2.33 to 3.37 Å and Y–O from 2.33 to 3.37 Å. Its largest moments, in μB, are 0.92 on O, 0.90 on O, 0.90 on O, 0.50 on O and 0.47 on O.", "energy_eV": {"HSE06": 5900.855}, "of_which_Kumagai_Oba_correction_eV": 0.033, "nearest_atoms": ["Ca 1.54 0.04 1.35", "O 0.28 -0.53 -0.90", "O 0.33 0.36 -1.86", "O 2.89 1.08 2.84", "O -0.06 1.39 2.38", "O 2.62 1.52 -0.09", "O 2.92 -1.47 0.17", "O 0.35 -1.57 2.64", "O -2.85 1.54 -2.72", "O -2.87 -1.69 -0.03", "O -2.47 1.40 0.49", "O -2.47 -1.50 -3.19"], "next_state_found": {"method": "HSE06", "higher_by_eV": {"HSE06": 0.14}, "net_spin_μB": 4, "structure": "One Ca lies on a 6-fold site of Y, with 6 O at 2.26 to 2.61 Å. A 6-fold site of Y is empty, 4.06 Å from the Ca. Of the host's other atoms, these have drawn together: O–O from 3.12 to 1.31 Å. Of the host's other atoms, these have drawn apart: Y–O from 2.33 to 3.32 Å and Y–O from 2.33 to 3.42 Å. Its largest moments, in μB, are 0.91 on O, 0.91 on O, 0.82 on O, 0.51 on O and 0.46 on O."}}, {"method": "HSE06", "charge": 1, "stable_for_fermi_levels_eV": [0.33, 0.83], "net_spin_μB": 3, "structure": "One Ca lies on a 6-fold site of Y, with 6 O at 2.27 to 2.64 Å. A 6-fold site of Y is empty, 4.08 Å from the Ca. Of the host's other atoms, these have drawn together: O–O from 3.12 to 1.31 Å. Of the host's other atoms, these have drawn apart: Y–O from 2.33 to 3.32 Å and Y–O from 2.33 to 3.42 Å. Its largest moments, in μB, are 0.91 on O, 0.90 on O, 0.51 on O and 0.45 on O.", "energy_eV": {"HSE06": 5901.182}, "of_which_Kumagai_Oba_correction_eV": -0.102, "nearest_atoms": ["Ca 1.53 0.04 1.35", "O 0.33 -0.48 -0.94", "O 0.35 0.40 -1.91", "O 2.89 1.08 2.84", "O -0.06 1.40 2.39", "O 2.63 1.52 -0.10", "O 0.34 -1.56 2.62", "O 2.93 -1.46 0.17", "O -2.85 -1.65 0.02", "O -2.85 1.57 -2.73", "O -2.48 1.42 0.51", "O -2.48 -1.50 -3.24"], "next_state_found": {"method": "HSE06", "higher_by_eV": {"HSE06": 0.0}, "net_spin_μB": 1, "structure": "One Ca lies on a 6-fold site of Y, with 6 O at 2.27 to 2.64 Å. A 6-fold site of Y is empty, 4.08 Å from the Ca. Of the host's other atoms, these have drawn together: O–O from 3.12 to 1.31 Å. Of the host's other atoms, these have drawn apart: Y–O from 2.33 to 3.33 Å and Y–O from 2.33 to 3.42 Å. Its largest moments, in μB, are 0.91 on O, 0.90 on O, -0.51 on O and -0.46 on O. With opposed moments it may be a broken-symmetry stand-in, in which case the true spin state and the gaps to other spins may differ."}}, {"method": "HSE06", "charge": 0, "stable_for_fermi_levels_eV": [0.83, 1.13], "net_spin_μB": 0, "structure": "One O lies between the sites, with 2 O at 1.43 to 1.44 Å, 1 Ca at 2.82 Å and 1 Y at 2.83 Å. One Ca lies on a 6-fold site of Y, with 6 O at 2.20 to 2.82 Å. A 4-fold site of O is empty, 2.11 Å from the O and 2.47 Å from the Ca. A 6-fold site of Y is empty, 1.13 Å from the O and 3.61 Å from the Ca. The two empty sites are 2.28 Å apart. Those two atoms are 2.82 Å apart.", "energy_eV": {"HSE06": 5902.013}, "of_which_Kumagai_Oba_correction_eV": 0, "nearest_atoms": ["O -0.77 0.63 0.23", "Ca 1.48 0.35 -1.44", "O 0.29 1.59 0.24", "O -1.97 1.28 -0.24", "O 3.09 1.37 -2.56", "O 0.55 -1.17 -2.87", "O 2.89 -0.85 -0.09", "O 0.15 1.84 -2.69", "Y -0.97 -2.48 -1.84", "Y 1.94 -2.10 1.52", "O 0.68 -1.00 2.91", "O -2.58 -1.27 2.55", "O -2.13 1.97 2.85", "Y -0.86 3.09 -1.16", "O -1.83 -3.48 -0.09"], "next_state_found": {"method": "HSE06", "higher_by_eV": {"HSE06": 0.04}, "net_spin_μB": 2, "structure": "One Ca lies on a 6-fold site of Y, with 6 O at 2.27 to 2.62 Å. A 6-fold site of Y is empty, 4.10 Å from the Ca. Of the host's other atoms, these have drawn together: O–O from 3.12 to 1.31 Å. Of the host's other atoms, these have drawn apart: Y–O from 2.33 to 3.33 Å and Y–O from 2.33 to 3.43 Å. Its largest moments, in μB, are 0.90 on O, 0.51 on O and 0.46 on O."}}, {"method": "HSE06", "charge": -1, "stable_for_fermi_levels_eV": [1.13, 2.21], "net_spin_μB": 1, "structure": "One O lies between the sites, with 1 O at 1.31 Å, 1 Y at 2.60 Å and 1 Ca at 2.63 Å. One Ca lies on a 6-fold site of Y, with 6 O at 2.27 to 2.63 Å. A 6-fold site of Y is empty, 1.99 Å from the O and 4.09 Å from the Ca. A 4-fold site of O is empty, 1.00 Å from the O and 2.40 Å from the Ca. The two empty sites are 2.25 Å apart. Those two atoms are 2.63 Å apart. Of the host's other atoms, these have drawn apart: Y–O from 2.33 to 3.34 Å. Its largest moments, in μB, are 0.51 on O and 0.45 on O.", "energy_eV": {"HSE06": 5903.145}, "of_which_Kumagai_Oba_correction_eV": 0.308, "nearest_atoms": ["O 0.25 -0.09 -0.66", "Ca 1.41 0.44 1.64", "O 0.27 0.79 -1.63", "O 2.79 1.47 3.13", "O -0.15 1.78 2.69", "O 2.52 1.92 0.18", "O 0.25 -1.17 2.90", "O 2.82 -1.07 0.45", "Y 1.47 -2.39 -0.81", "Y -1.41 -2.01 1.65", "O -2.97 -1.33 0.34", "O -2.98 2.03 -2.49", "O -2.65 1.89 0.80", "O -2.64 -1.19 -2.95", "O -0.10 -3.43 0.48", "O 2.47 -1.19 -2.40"], "next_state_found": {"method": "HSE06", "higher_by_eV": {"HSE06": 0.16}, "net_spin_μB": 1, "structure": "One O lies between the sites, with 1 O at 1.31 Å and 2 Y at 2.55 to 2.91 Å. One Ca lies on a 6-fold site of Y, with 5 O at 2.24 to 2.35 Å. A 6-fold site of Y is empty, 1.86 Å from the O and 4.14 Å from the Ca. A 4-fold site of O is empty, 1.79 Å from the O and 2.45 Å from the Ca. The two empty sites are 2.25 Å apart. Those two atoms are 3.51 Å apart. Its largest moments, in μB, are 0.56 on O and 0.40 on O."}}, {"method": "HSE06", "charge": -2, "stable_for_fermi_levels_eV": null, "net_spin_μB": 0, "structure": "One O lies between the sites, with 1 O at 1.46 Å and 4 Y at 2.30 to 3.05 Å. One Ca lies on a 6-fold site of Y, with 5 O at 2.27 to 2.37 Å. A 6-fold site of Y is empty, 2.28 Å from the O and 4.08 Å from the Ca. A 4-fold site of O is empty, 1.93 Å from the O and 2.40 Å from the Ca. The two empty sites are 2.25 Å apart. Those two atoms are 3.17 Å apart.", "energy_eV": {"HSE06": 5905.416}, "of_which_Kumagai_Oba_correction_eV": 0.849}, {"method": "HSE06", "charge": -3, "stable_for_fermi_levels_eV": [2.21, 2.24], "net_spin_μB": 1, "structure": "One Ca lies on a 6-fold site of Y, with 6 O at 2.30 to 2.42 Å. A 6-fold site of Y is empty, 4.06 Å from the Ca. Its largest moments, in μB, are 0.91 on O.", "energy_eV": {"HSE06": 5907.56}, "of_which_Kumagai_Oba_correction_eV": 1.631, "nearest_atoms": ["Ca -1.52 0.03 -1.34", "O 0.17 1.06 -2.52", "O 0.09 -1.25 -0.29", "O -2.38 1.41 0.34", "O -2.79 1.53 -2.64", "O -2.35 -1.46 -2.99", "O -2.75 -1.56 -0.01", "O 2.78 1.67 -0.20", "O 3.21 -1.58 0.07", "O 3.06 1.24 3.07", "O 0.25 -1.75 2.89", "O -0.21 1.51 2.62"], "next_state_found": {"method": "HSE06", "higher_by_eV": {"HSE06": 0.13}, "net_spin_μB": 1, "structure": "One Ca lies on a 6-fold site of Y, with 6 O at 2.31 to 2.40 Å. A 6-fold site of Y is empty, 4.06 Å from the Ca. Its largest moments, in μB, are 0.90 on O."}}, {"method": "HSE06", "charge": -4, "stable_for_fermi_levels_eV": [2.24, 5.66], "net_spin_μB": 0, "structure": "One Ca lies on a 6-fold site of Y, with 6 O at 2.19 to 2.46 Å. A 6-fold site of Y is empty, 3.98 Å from the Ca.", "energy_eV": {"HSE06": 5909.805}, "of_which_Kumagai_Oba_correction_eV": 2.692, "nearest_atoms": ["Ca -1.48 0.00 -1.32", "O -0.03 -1.32 -0.36", "O 0.13 1.12 -2.56", "O -2.41 1.46 0.33", "O -2.41 -1.43 -3.02", "O -2.91 -1.52 -0.02", "O -2.83 1.57 -2.66", "O 3.03 1.28 3.05", "O -0.24 1.56 2.61", "O 2.77 1.73 -0.22", "O 0.20 -1.72 2.88", "O 3.23 -1.55 0.04"], "next_state_found": {"method": "HSE06", "higher_by_eV": {"HSE06": 0.21}, "net_spin_μB": 0, "structure": "One Ca lies on a 6-fold site of Y, with 6 O at 2.22 to 2.43 Å. A 6-fold site of Y is empty, 3.96 Å from the Ca."}}, {"method": "HSE06", "charge": -5, "stable_for_fermi_levels_eV": null, "net_spin_μB": 1, "structure": "One Ca lies on a 6-fold site of Y, with 6 O at 2.21 to 2.52 Å. A 6-fold site of Y is empty, 3.45 Å from the Ca. No atom near it has a moment of 0.1 μB.", "energy_eV": {"HSE06": 5916.775}, "of_which_Kumagai_Oba_correction_eV": 3.85}], "search": {"charges_tried": [-6, -5, -4, -3, -2, -1, 0, 1, 2], "r2SCAN_relaxations_in_the_small_cell": 497, "r2SCAN_relaxations_in_the_main_cell": 71, "HSE06_relaxations": 72}, "host_crystal": {"lattice": "relaxed in r²SCAN", "primitive_cell_Å": ["5.3046 5.3046 5.3046", "5.3046 -5.3046 -5.3046", "-5.3046 5.3046 -5.3046"], "atoms_Å": ["Y 0.0000 0.0000 0.0000", "Y 0.0000 5.3046 0.0000", "Y 0.0000 0.0000 -5.3046", "Y 5.3046 0.0000 0.0000", "Y -2.3069 5.3046 -2.6523", "Y 7.6115 0.0000 -2.6523", "Y 2.3069 0.0000 -2.6523", "Y 2.9977 5.3046 -2.6523", "Y 2.6523 2.9977 0.0000", "Y 2.6523 2.3069 -5.3046", "Y 7.9569 2.3069 0.0000", "Y -2.6523 2.9977 -5.3046", "Y 0.0000 2.6523 -7.6115", "Y 5.3046 2.6523 2.3069", "Y 5.3046 2.6523 -2.9977", "Y 0.0000 2.6523 -2.3069", "O 1.0434 1.4936 -3.9266", "O 4.2612 3.8110 -1.3780", "O -1.0434 3.8110 -3.9266", "O 6.3480 1.4936 -1.3780", "O 1.0434 9.1156 -1.3780", "O 4.2612 -3.8110 -3.9266", "O -1.0434 6.7981 -1.3780", "O 6.3480 -1.4936 -3.9266", "O 1.3780 6.3480 -3.8110", "O 3.9266 -1.0434 -1.4936", "O 1.3780 4.2612 -1.4936", "O 3.9266 1.0434 -3.8110", "O 3.9266 6.3480 3.8110", "O 1.3780 -1.0434 -9.1156", "O 3.9266 4.2612 1.4936", "O 1.3780 1.0434 -6.7981", "O 1.4936 6.6826 1.0434", "O 3.8110 -1.3780 -6.3480", "O 3.8110 6.6826 -1.0434", "O 1.4936 -1.3780 -4.2612", "O 3.8110 3.9266 -4.2612", "O 1.4936 1.3780 -1.0434", "O 1.4936 3.9266 -6.3480", "O 3.8110 1.3780 1.0434"], "static_permittivity_in_r2SCAN_xx_yy_zz": [12.8, 12.8, 12.8], "supercells": {"small": {"atoms": 80, "nearest_image_Å": 10.6}, "main": {"atoms": 160, "nearest_image_Å": 15, "matrix": [[-1, 1, 0], [0, -1, 1], [1, 2, 1]], "k_point": [-0.02, -0.23, -0.25]}, "large": {"atoms": 320, "nearest_image_Å": 18.4}}}, "notes_on_the_results": {"notes_with_values_in_HSE06_unless_they_name_another_method": ["Ca_Y–v_Y(+2) is metastable: in r²SCAN the same atoms are 1.28 eV lower as another defect, which isn't counted and wasn't itself searched. There: One Ca lies on a 6-fold site of Y, with 5 O at 2.25 to 2.34 Å. One O lies 0.82 Å from a 6-fold site of Y, with 2 O at 1.38 to 1.40 Å and 1 Y at 2.93 Å. A 4-fold site of O is empty, 2.49 Å from the Ca and 2.92 Å from the O. Those two atoms are 4.11 Å apart.", "Ca_Y–v_Y(+2) has more bonds between the host's anions than at -4, so its further holes may be held by the rearranged host as much as by the defect.", "Ca_Y–v_Y(+1) has another spin within 0.1 eV, so its spin is undecided.", "Ca_Y–v_Y(+1) has more bonds between the host's anions than at -4, so its further holes may be held by the rearranged host as much as by the defect.", "Ca_Y–v_Y(0) has another spin within 0.1 eV, so its spin is undecided.", "Ca_Y–v_Y(0) has more of the host's atoms off their sites than at -4, so its further carriers may be held by the rearranged host as much as by the defect.", "Ca_Y–v_Y(-1) has more of the host's atoms off their sites than at -4, so its further carriers may be held by the rearranged host as much as by the defect.", "Ca_Y–v_Y(-4) has a charge correction of 2.7 eV, so its energy is less sure.", "Ca_Y–v_Y(+1) has a state in which atoms of the host have joined or left their sites to take the further holes, which isn't counted. It would lie under the less positive charges for a Fermi level below 1.03 eV. The state that is given lies 0.20 eV above it.", "Ca_Y–v_Y(+2) has a state in which atoms of the host have joined or left their sites to take the further holes, which isn't counted. It would lie under the less positive charges for a Fermi level below 0.41 eV. The state that is given lies 0.08 eV above it.", "Ca_Y(+1) has a state in which atoms of the host have joined or left their sites to take the further holes, which isn't counted. It would lie under the less positive charges for a Fermi level below 0.87 eV. The state that is given lies 0.76 eV above it.", "v_Y(+2) has another spin within 0.1 eV, so its spin is undecided.", "v_Y(+2) has more bonds between the host's anions than at -3, so its further holes may be held by the rearranged host as much as by the defect.", "v_Y(+1) has more bonds between the host's anions than at -3, so its further holes may be held by the rearranged host as much as by the defect.", "The search of v_Y(+2) was cut short, or few of its relaxations ended as this defect, so a lower state may be missing.", "v_Y(+3) has a state in which atoms of the host have joined or left their sites to take the further holes, which isn't counted. It would lie under the less positive charges for a Fermi level below 0.72 eV.", "In HSE06 the host traps a hole by itself, 0.13 eV from the band's edge, so a further one that a defect holds no more than 0.05 eV deeper isn't counted."]}, "run_times": ["search of many r²SCAN relaxations, four at a time, in the small cell, 13 runs (79 to 80 atoms): 891 to 2,076 s each on 16 vCPUs (AMD EPYC, Intel Xeon).", "r²SCAN relaxation, in the main cell, 72 runs: 56 to 2,746 s each on 8 vCPUs (AMD EPYC, Intel Xeon).", "HSE06 band edges, in the primitive cell (40 atoms): 18 s on 32 vCPUs (AMD EPYC).", "r²SCAN band edges, in the primitive cell, 2 runs (40 atoms): 7 to 10 s each on 32 vCPUs (AMD EPYC).", "HSE06 relaxation, in the main cell, 73 runs: 6 to 457 s each on one H100.", "r²SCAN relaxation, in the large cell, 7 runs: 5 to 15 s each on one H100.", "PBE0 relaxation, in the main cell, 7 runs: 6 to 15 s each on one H100.", "PBE0 band edges, in the primitive cell (40 atoms): 13 s on 32 vCPUs (AMD EPYC)."]}